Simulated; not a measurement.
{"step": "AlH2F* → AlH2* + F*", "face": "RhAl(110)", "about": "Part of a network of reactions for the thermal atomic layer deposition of RhAl on itself. The slab was cut from the crystal at rev-vdW-DF2's lattice (a = 2.990 Å), and is 6.4 Å thick, with its lowest 50% of atoms held and Al and Rh outermost. In rev-vdW-DF2 it had the lowest surface energy of 8 endings of 5 low-index faces that aren't polar, each in its smallest cell, at chemical potentials midway between those of the film's equilibria with its two neighbouring solids. In rev-vdW-DF2's tests of this slab with Cl, CO and an adatom, a finer k-mesh than the energies' moved an energy of adsorption by up to 0.04 eV (2.3%), a wider cell (where the site was the same) by 0.009 eV (0.5%), and more held layers by 0.06 eV (3.7%), where the percentages are of those energies' mean size.", "method": "Plane-wave PAW DFT in our DFT code. rev-vdW-DF2 made the structures and vibrations, from starts that learned potentials proposed, and r²SCAN+rVV10, optB88-vdW and RPBE are single points on those structures. optB88-vdW is close kin to rev-vdW-DF2, so their agreement shows little, and RPBE has no dispersion, so it binds large fragments too weakly. A star marks what is adsorbed. Each fragment is alone in its cell on a clean face, where a film that grows is crowded and rough. Energies are electronic, with no zero-point energy unless they say so. The slab is Al32Rh32, with its lowest 32 atoms held, in a cell of 1.01 nm² by 22.5 Å, with a dipole correction. Its k-mesh is 2×2 shifted for structures and 3×3 for energies, which are extrapolated from a Gaussian smearing of 0.2 eV. Each energy had a search for lower electronic states. rev-vdW-DF2's also tested for a magnet, and the other methods have spin only where it found one. Wavenumbers are with the slab held still, so by the reduced mass the stretch of a bond to one of its atoms is too low, by up to about half where that atom is much the lighter. Reactants and products are each at their lowest found, and apart, from runs that aren't among those timed here. Free molecules and solids were relaxed in rev-vdW-DF2 too, in cells and meshes of their own, and each method has one cutoff for them and the slab. Atoms count as bonded within 1.22 times the sum of their covalent radii plus 0.1 Å, and hollows of different stacking aren't told apart.", "search": "The learned potential PET-MAD began 18 scans and 40 guesses with the bonds half made, and refined the lowest, which it also tried at 24 other places. Another learned potential climbed from 32 copies of the lowest tops. DFT tried 2 of the lowest paths, and a lower one may exist. Moves between sites and conformers are taken to be faster than the step. One calculator jumped between all these structures, which is the likely cause of any warning on its trajectory's energy.", "known_errors": ["Against 15 barriers of small molecules on Ru, Rh, Ir and NiAl, derived from measurements (three are those of functionals that match molecular beams, one of them RPBE), the mean absolute error was 0.41 eV (46% of the mean size) in rev-vdW-DF2, 0.50 (55%) in r²SCAN+rVV10, 0.35 (39%) in optB88-vdW and 0.16 (18%) in RPBE. On average rev-vdW-DF2 put the 7 from the gas 0.56 eV (77%) too low, the 5 splittings on the surface 0.29 eV (31%) too low and the 3 recombinations 0.28 eV (22%) too high. In rev-vdW-DF2, 29 differences between them of over 0.2 eV (0.87 on average) were 58% off, and 86% had the right sign. So rev-vdW-DF2 missed our pass mark (0.2 eV and 25%, with differences under 50% off and 85% right in sign). RPBE met it. Trends between faces are barely tested. No measured case had a halogen, a precursor or a large ligand, or was on Mo or a silicide.", "In all 26 whole reactions that were checked against tabulated enthalpies (of metal halides, carbonyls and RuO₄), all four methods put the way from the gaseous precursor to the film too far uphill, by a mean 1.6 to 1.9 eV a molecule (47% to 57% of the mean size). Their spread doesn't show this error, and how it's shared among the steps is unknown.", "A random 162 steps were searched again on PET-MAD alone, about three times as hard and from another seed. In rev-vdW-DF2 its top was over 0.1 eV lower (about 14% of a typical barrier) in 24, and that much higher in 11. Only 10 of the lower ones were converged saddles that lead to the products, and those were at most 0.5 eV lower.", "As a test of the program alone, VASP made r²SCAN+rVV10 single points on the same structures for 1099 steps of smaller fragments without spin. Its barriers differed from our DFT code's by a mean 0.004 eV (0.6% of their mean size), and by at most 0.03."], "outcome": "The top is a saddle that was converged on DFT's forces, with a negative curvature along its mode. DFT relaxations from its two sides gave the structures before and after it. Those could stop at 0.05 eV/Å, so either may be a shelf and no true minimum.", "top_above_the_reactants_eV": {"rev-vdW-DF2": 1.38, "r²SCAN+rVV10": 1.52, "optB88-vdW": 1.27, "RPBE": 1.55, "range": "0.28 eV, 20% of their mean size (0.25 eV without RPBE)"}, "top_above_the_free_molecule_eV": {"rev-vdW-DF2": -1.69, "r²SCAN+rVV10": -2.06, "optB88-vdW": -1.59, "RPBE": -1.03, "range": "1.03 eV, 65% of their mean size (0.47 eV without RPBE)", "signs": "agree"}, "reaction_energy_eV": {"rev-vdW-DF2": 1.2, "r²SCAN+rVV10": 1.36, "optB88-vdW": 1.08, "RPBE": 1.21, "range": "0.28 eV, 23% of their mean size (0.28 eV without RPBE)", "signs": "agree"}, "rates": {"about": "By transition-state theory, at kT/h over the highest in free energy of the top and the two sides, with no tunnelling, diffusion or count of equivalent paths. Where two fragments meet, a constant is per site, and is to be multiplied by both coverages. The adsorbate's atoms vibrate harmonically on a rigid slab, with imaginary modes and those under 50 cm⁻¹ raised to that, which understates the entropy of what is loosely bound.", "°C": [200, 300, 400], "forward": {"rev-vdW-DF2_zero_point_change_to_the_top_eV": 0.0, "rev-vdW-DF2_prefactor_over_the_top_at_300_°C_per_s": "6.9e+11", "log10_rate_constant_per_s": {"rev-vdW-DF2": [-2.8, -0.3, 1.5], "r²SCAN+rVV10": [-4.4, -1.6, 0.4], "optB88-vdW": [-1.7, 0.6, 2.3], "RPBE": [-4.7, -1.8, 0.2], "range": [3.0, 2.4, 2.1], "range_without_RPBE": [2.7, 2.2, 1.9]}}, "backward": {"rev-vdW-DF2_zero_point_change_to_the_top_eV": 0.0, "rev-vdW-DF2_prefactor_over_the_top_at_300_°C_per_s": "5.8e+11", "log10_rate_constant_per_s": {"rev-vdW-DF2": [9.9, 10.2, 10.4], "r²SCAN+rVV10": [10.0, 10.3, 10.5], "optB88-vdW": [9.7, 10.0, 10.3], "RPBE": [8.1, 8.8, 9.2], "range": [1.9, 1.5, 1.3], "range_without_RPBE": [0.3, 0.3, 0.2]}}, "from_the_gas": {"about": "Of an ideal gas that is trapped at every collision, and then either leaves or takes this step, on 15 sites a nm².", "collisions_per_site_and_s_at_10_Pa": [12000.0, 11000.0, 9800.0], "log10_chance_per_collision": {"rev-vdW-DF2": [0.0, 0.0, 0.0], "r²SCAN+rVV10": [0.0, 0.0, 0.0], "optB88-vdW": [0.0, 0.0, 0.0], "RPBE": [0.0, 0.0, 0.0], "range": [0.0, 0.0, 0.0], "range_without_RPBE": [0.0, 0.0, 0.0]}}}, "in_rev-vdW-DF2": {"apart": {"AlH2F*": "Al to 2 Al and 2 Rh; H to 1 Rh (×2)", "AlH2*": "Al to 2 Al and 2 Rh; H to 1 Rh", "F*": "F to 1 Al"}, "along_the_path": {"before": {"eV_against_the_top_on_the_structures_mesh": -1.0, "parting_Al1–F2_Å": 1.82, "bonded": "Al to 2 Al and 2 Rh; F to 1 Al; H to 1 Rh"}, "top": {"eV_against_the_top_on_the_structures_mesh": 0.0, "parting_Al1–F2_Å": 3.17, "bonded": "Al to 2 Al and 2 Rh; F to 2 Al; H to 1 Rh"}, "after": {"eV_against_the_top_on_the_structures_mesh": -0.21, "parting_Al1–F2_Å": 4.04, "bonded": "Al to 2 Al and 2 Rh; F to 1 Al; H to 1 Rh"}}, "at_the_top": {"bonds_to_the_slab_Å": {"Al1–Rh(s)": [2.41, 2.5], "Al1–Al(s)": [2.89, 2.96], "F2–Al(s)": [1.96, 2.07], "H4–Rh(s)": [1.65]}, "own_bonds_Å": {"Al1–H3": 1.59, "Al1–H4": 2.0}, "bader_charge_e": -0.05, "bader_charges_e": {"Al1": 1.85, "F2": -0.92, "H3": -0.69, "H4": -0.3}, "work_function_eV": {"clean": 5.05, "with_it": 5.0}, "d_band_centre_of_the_bonded_atoms_when_clean_eV": -1.61, "largest_move_of_a_slab_atom_Å": 0.21, "wavenumbers_cm-1": "37 129 174 197 305 313 383 406 466 641 1725 1883", "structure_Å": "Al1 0.00 0.00 1.88; F2 1.30 -2.84 1.34; H3 -0.04 0.00 3.46; H4 -1.08 -1.65 1.55; Al(s) -1.76 1.20 -0.08; Al(s) 1.81 -1.38 -0.02; Rh(s) 0.90 1.05 -0.10; Rh(s) -0.94 -1.27 -0.06; Al(s) 0.08 -3.70 0.08"}}, "notes": ["No barrier was sought between the gas and its adsorbed state."], "doubts": ["Some of these results are doubtful; see the notes after them."], "notes_on_the_results": {"doubts": ["On a rigid slab the saddle has no imaginary mode, so its lowest one is left out of the rates."]}, "run_times": ["a search for a fragment's poses with the learned potential PET-MAD (68 atoms): 103 s on 16 vCPUs (AMD EPYC).", "a search for a step's saddles with the learned potential PET-MAD (68 atoms): 544 s on 16 vCPUs (AMD EPYC).", "rev-vdW-DF2 search for a saddle and its ends in our DFT code, with the learned potential PET-MAD choosing the steps (68 atoms): 551 s on 16 vCPUs (Intel Xeon).", "rev-vdW-DF2 relaxation of a slab in our DFT code (64 atoms): 21 s on 16 vCPUs (AMD EPYC).", "rev-vdW-DF2 single point on a slab in our DFT code, with a search for lower electronic states, 3 runs (64 to 68 atoms): 12 to 143 s each on 16 vCPUs (AMD EPYC).", "r²SCAN+rVV10 single point on a slab in our DFT code, with a search for lower electronic states, 2 runs (64 to 68 atoms): 55 to 72 s each on 16 vCPUs (AMD EPYC).", "optB88-vdW single point on a slab in our DFT code, with a search for lower electronic states, 2 runs (64 to 68 atoms): 19 to 25 s each on 16 vCPUs (AMD EPYC).", "RPBE single point on a slab in our DFT code, with a search for lower electronic states, 2 runs (64 to 68 atoms): 16 to 54 s each on 16 vCPUs (AMD EPYC, Intel Xeon).", "searches for saddles and their ends with a learned potential, and not DFT (68 atoms): 24 s on one shared H100.", "rev-vdW-DF2 force constants of an adsorbate by finite differences in our DFT code (68 atoms): 191 s on 16 vCPUs (AMD EPYC)."]}